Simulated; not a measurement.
{"formula": "Sr3SiO", "space_group": "Pnma", "property": "point defect", "of": {"defect": "N on O's site"}, "method": {"name": "HSE06 supercell at one k-point, with the atoms held where r²SCAN+rVV10 left them after a search in PBEsol, and corrected for its size", "program": "VASP 6.6.1, with our DFT code for the band gap and the permittivities, and pydefect 0.10.1 for the correction", "known_error": "Only two deep acceptors' levels were checked, which were 0.06 and 0.13 eV deeper than measured."}, "notes": ["Only the nearest neighbours are listed, so longer bonds may be left out.", "A shallow level's depth isn't the hybrid's own, since the model takes its mass and permittivity from the study in r²SCAN."], "caution": "Some of these results are doubtful; see the notes after them.", "structure": {"cell": {"a": 7.099, "b": 10.046, "c": 7.103}, "sites": [["Sr", "4c", 0.0069, 0.25, 0.0559], ["Sr", "8d", 0.2237, 0.0289, 0.7234], ["Si", "4c", 0.4811, 0.25, -0.0042], ["O", "4a", 0, 0, 0]], "relaxed_in": "r²SCAN+rVV10", "starting_structure": "a measured one from the Crystallography Open Database"}, "values": {"host_band_gap_eV": 0.7, "stable_charges": [0, -1], "transition_levels": [{"charges": "0/-1", "above_valence_band_eV": 0.0, "below_conduction_band_eV": 0.7, "kind": "shallow acceptor"}]}, "ground_state": {"method": "r²SCAN+rVV10", "program": "our DFT code", "energy_above_hull_meV_per_atom": 0, "magnetic_order": "none"}, "notes_on_the_results": {"notes": ["Charges from +1 to −1 were calculated, in a supercell of 60 atoms whose images lie 10.0 Å apart. There, at one mean-value k-point, away from Γ, VASP relaxed six defect structures with PBEsol, and then, with r²SCAN+rVV10, the best at each charge that the defect held. A relaxation stops, often at its first step in the second functional, once it is predicted to gain under 4 meV more in the first or 8 meV in the second, and that gain is counted. One that runs out of steps may have up to 50 meV left. The size correction (after Kumagai and Oba) uses a static permittivity of 24 to 28 by axis, from our DFT code's perturbation theory with r²SCAN. That functional gives this crystal a direct gap of only 0.50 eV, so the permittivity is a rough one, from a coarse k-mesh that avoids the points of high symmetry.", "VASP then ran HSE06 on two of the defect's structures and on the perfect cell, with the atoms held. Those are the states that were stable in r²SCAN or might become so, and the hybrid hasn't tested any other charge. The valence-band top is the perfect cell's highest level, moved by r²SCAN's step from its k-point to the true top, and the gap of 0.7 eV is HSE06's by our DFT code.", "As the Fermi level rises through the gap, the defect's charge goes from 0 to −1. (0/−1) is shallow: no deeper state of its hole was found, and a hydrogen-like model with a calculated band mass of 0.25 free-electron masses binds it by under 0.01 eV. No positive state was found to be stable in the gap.", "Counting from the valence-band top, the study from r²SCAN+rVV10's energies, in the same gap, has (0/−1) shallow, under 0.01 eV from the valence-band top by a hydrogen-like model.", "At a charge of −1, it has 6 Sr at 2.52 Å, where O had 6 Sr at 2.54 Å.", "In HSE06 some of the charge is in a band at a charge of 0, so that state is left out.", "These further numbers aren't settled. A state at a charge of 0 isn't counted, since some of the charge is in a band. If it is counted, then by HSE06's own states, at 0 and −1, (0/−1) lies 0.10 eV inside the valence band. The energy of so spread a hole depends on the cell. At its one k-point, the perfect crystal's highest filled level lies 0.26 eV below the valence-band top, and the hole gains up to 0.09 eV by exchange with itself.", "The remaining notes are on the crystal's structure and ground state.", "In r²SCAN+rVV10, a gap as narrow as this crystal's is often half the real one, or less."]}, "run_times": {"this_property": ["Our DFT code, r²SCAN single point, 2 runs (20 atoms): 13 s (24 k-points) and 24 s (72 k-points) on 4 vCPUs (AMD EPYC).", "Our DFT code, r²SCAN single point with band energies (20 atoms, 54 k-points, bands at 74 k-points): 15 s on 16 vCPUs (AMD EPYC).", "Our DFT code, r²SCAN single point with band energies, 2 runs (20 atoms): 17 s (54 k-points, bands at 5 k-points) and 17 s (32 k-points, bands at 4 k-points) on 4 vCPUs (AMD EPYC).", "Our DFT code, HSE06 single point (20 atoms, 32 k-points): 62 s on 32 vCPUs (AMD EPYC).", "Our DFT code, r²SCAN DFPT permittivity and Born charges with their ground state (20 atoms, 3×3×3 k-mesh): 3.2 min on 16 vCPUs (AMD EPYC).", "Our DFT code, r²SCAN DFPT Γ-point phonons with their ground state (20 atoms, 3×3×3 k-mesh): 28 min on 16 vCPUs (AMD EPYC).", "pydefect, finite-size charge corrections, 6 runs: 2 to 3 s each on 4 vCPUs (AMD EPYC), summing to 17 s.", "Its runs, timed or not, include those on the perfect crystal, and the semilocal search for the defect's structures."]}}